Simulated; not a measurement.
{"material": "amorphous SiO₂/largely crystalline HfO₂ with an oxide layer of 75% Sm and 25% Ti", "family": "dipole layers between amorphous silica and largely crystalline hafnia", "design": {"dopant": "Ti", "codopant": "Sm", "share": 75}, "added_cations_1e14_per_cm2": {"Sm": 5.44, "Ti": 1.81}, "method": "Learned potentials made this structure. NEP89 quenched the two films, and PET-MAD relaxed them, and then, with every mass set to 25 u, melted the middle of the stack at 5000 K, held it at 3200 K for 4.5 ps, cooled it to 1400 K in 9 ps and then to 100 K, and relaxed it. r²SCAN in our DFT code at 500 eV (PAW, Γ point, dipole correction) then relaxed it for up to 12 steps, towards 0.12 eV/Å. Atoms tagged 0 stayed where the potentials put them, and those tagged 2 moved as one body. The undoped stacks' and crystalline oxides' values were calculated beforehand in our DFT code, with the same PAW files. A threshold shift is the vacuum step of a blank, which is the same stack with a layer of HfO₂, less this stack's. The learned potential is poor for open 4f shells, so it melted Y in place of Sm, and only the DFT relaxation tells the two apart. There Sm is trivalent, with its 4f electrons held in the core, so their levels are left out of the gap.", "check_against_measurements": "This method missed its check: for six elements, differences between mean shifts were 0.32 V off, where 0.25 was allowed and predicting no change gives 0.44. That supports a large change's direction, and not its size. The other quantities are unchecked. No measured shift was compared for Sm. Measured with Ti alone, in other stacks: about +0.25 V for 1 nm of its oxide (Maeng et al., Applied Physics Letters 96, 082905, 2010).", "limits": "There is no silicon channel, gate metal or fixed charge, and the layer was put at the interface by hand. The potentials have no explicit long-range electrostatics. PET-MAD's energies favour large dipoles more than r²SCAN's do, so it probably exaggerates differences between layers. The slab's free faces can set its gap. The melt's height is fixed by an assumed volume for each oxide, which the added thickness mostly repeats.", "note": "This is one small glass. Its step scatters from glass to glass by 0.6 to 1.2 V, depending on the layer, so only the mean of many is a prediction. A state's shares are as our DFT code divides it among the atoms, and another division would give other shares.", "caution": "Some of these results are doubtful; see the notes after them.", "zero_of_the_shifts": "The blank only adds HfO₂ to HfO₂, which should shift nothing, yet its vacuum step lies 0.26 ± 0.05 V from that of the stack with no layer, for an unknown cause. So the zero of these shifts is unsure by about that much, and those from the blank were mostly more negative than the measured ones.", "threshold_shift_of_all_cells_V": {"mean": -0.375, "standard_error": 0.073, "cells": 128, "mean_from_the_stack_with_no_layer": -0.11}, "r2SCAN": {"vacuum_step_hafnia_less_silica_eV": -1.359, "slab_gap_eV": 3.568, "highest_filled_state_shares": {"Si": 0.0, "O": 0.95, "Hf": 0.05, "Sm": 0.0, "Ti": 0.0}, "lowest_empty_state_shares": {"Si": 0.01, "O": 0.22, "Hf": 0.0, "Sm": 0.02, "Ti": 0.75}, "threshold_shift_V": 0.397, "largest_force_left_eV_per_angstrom": 0.079, "dopants": {"Sm": {"effective_coordination_number": 5.49, "oxygen_bond_angstrom": 2.325, "share_of_its_oxygens_on_Si": 0.4, "share_of_its_oxygens_on_Hf": 0.63}, "Ti": {"effective_coordination_number": 4.15, "oxygen_bond_angstrom": 1.86, "share_of_its_oxygens_on_Si": 0.43, "share_of_its_oxygens_on_Hf": 0.14}}, "Si_O_Si_bridges": 41, "oxygens_on_one_Si": 14, "O_O_bonds": 0}, "structure_from_the_learned_potentials": {"cell_angstrom": [10.5, 10.5, 29.0], "elements": "Si O Si O O Si Si O Si O O O O Si O Si O O O O Si O Si O O Si Si Si O O O O Si O O Si O O O Si O O O Si O Si O O O O O O O Si Si O O O O O O O Si Si Si O Si O O Si O O Hf Hf Hf Hf Hf O O O Hf Hf O Hf Hf O O O O O O Hf O O O O O O Hf Hf O Hf O O O O O O Hf O O O Hf O Hf O Hf Hf O O O O O Hf O Hf O O O O O Hf Hf O Hf Hf O O O O O O O O Sm O Sm O Sm O Sm O O O O O Ti O O O O Sm Sm Ti O", "tags": "111100101001000000000101111000010101001010100010101100110001111111110011222122222111221121121212111112121112121222121121221212121221122121112122111111111111111111111", "positions_angstrom": [[7.875, 5.135, 8.688], [1.321, 9.586, 14.593], [8.471, 9.593, 13.296], [3.159, 0.3, 12.054], [0.617, 8.298, 5.585], [5.634, 7.336, 8.265], [10.498, 10.019, 15.383], [6.863, 6.361, 8.715], [8.857, 8.275, 10.773], [8.092, 10.269, 7.661], [0.619, 5.64, 5.72], [5.027, 7.931, 9.634], [3.835, 1.949, 5.094], [0.667, 4.243, 6.55], [4.625, 6.351, 7.439], [8.202, 0.136, 6.066], [4.425, 3.103, 7.336], [7.179, 9.641, 5.254], [0.771, 4.534, 8.149], [8.822, 2.155, 8.295], [4.677, 1.736, 8.174], [7.775, 4.518, 10.225], [8.435, 2.931, 6.928], [1.96, 8.644, 9.751], [5.956, 6.085, 11.299], [4.107, 4.432, 15.149], [4.2, 1.134, 11.098], [1.352, 7.004, 6.18], [7.817, 1.752, 5.943], [5.42, 7.312, 5.093], [9.778, 3.491, 6.228], [9.822, 8.565, 9.527], [3.579, 0.453, 5.737], [7.324, 0.084, 12.718], [2.006, 3.444, 6.118], [4.825, 7.218, 11.083], [9.753, 10.49, 5.586], [1.272, 7.04, 7.814], [3.339, 6.595, 10.975], [5.799, 8.831, 5.659], [5.434, 0.121, 10.879], [2.869, 7.014, 5.632], [0.307, 0.787, 16.36], [7.788, 0.97, 8.709], [6.238, 1.427, 8.498], [0.658, 9.84, 6.082], [7.53, 5.345, 13.036], [2.009, 0.063, 5.528], [9.303, 5.894, 8.512], [0.725, 9.852, 7.691], [7.975, 0.743, 10.28], [4.952, 8.053, 12.483], [3.978, 0.544, 7.315], [3.627, 3.347, 5.94], [1.956, 7.447, 10.871], [0.575, 0.298, 10.205], [5.976, 8.555, 7.252], [4.214, 4.76, 5.341], [7.401, 4.099, 7.451], [1.782, 8.249, 12.275], [8.649, 6.742, 11.161], [3.888, 1.73, 9.621], [7.507, 5.604, 11.432], [0.416, 5.996, 8.767], [6.959, 10.344, 11.158], [1.576, 2.046, 13.045], [0.67, 9.523, 9.259], [4.528, 2.367, 12.125], [4.566, 9.791, 5.176], [4.319, 6.324, 5.836], [7.333, 8.838, 10.675], [0.872, 6.326, 10.291], [6.823, 4.357, 22.375], [9.41, 2.604, 23.474], [4.16, 9.606, 23.467], [2.746, 4.239, 18.42], [9.413, 9.604, 23.471], [8.264, 0.858, 23.899], [5.414, 6.105, 21.891], [2.692, 6.106, 22.086], [1.576, 4.357, 22.378], [5.688, 6.181, 19.666], [6.216, 2.788, 18.027], [0.11, 2.731, 19.692], [9.41, 6.103, 23.473], [5.454, 4.36, 23.85], [1.287, 7.798, 20.35], [9.467, 4.537, 19.577], [0.204, 7.859, 23.84], [1.407, 9.355, 18.095], [0.175, 5.056, 13.322], [1.577, 7.858, 22.37], [1.588, 5.911, 18.225], [8.262, 4.357, 23.902], [6.827, 8.872, 17.638], [0.203, 4.352, 23.848], [8.205, 3.866, 16.489], [4.324, 10.419, 17.38], [7.821, 4.055, 18.432], [4.708, 8.513, 16.952], [4.574, 7.245, 18.484], [6.826, 7.852, 22.372], [3.573, 2.261, 18.842], [2.69, 2.609, 22.09], [6.371, 0.925, 20.169], [4.284, 4.626, 19.647], [6.738, 7.857, 20.301], [0.165, 2.599, 21.892], [5.262, 2.676, 19.773], [7.944, 6.103, 22.08], [9.862, 6.283, 16.313], [5.411, 2.615, 21.89], [6.827, 0.857, 22.372], [2.689, 9.608, 22.079], [0.222, 9.394, 19.686], [5.453, 0.858, 23.839], [9.148, 2.054, 16.437], [7.035, 9.65, 19.472], [8.264, 7.85, 23.899], [1.448, 4.282, 20.247], [7.939, 2.609, 22.085], [3.013, 7.861, 23.897], [8.889, 10.042, 19.398], [4.16, 2.608, 23.476], [10.099, 3.1, 14.942], [1.574, 0.857, 22.372], [7.606, 1.042, 15.977], [3.013, 0.855, 23.898], [7.28, 6.513, 15.643], [0.162, 9.608, 21.886], [5.454, 7.857, 23.843], [8.357, 7.422, 17.063], [6.22, 7.039, 14.011], [3.013, 4.36, 23.907], [4.162, 6.108, 23.476], [0.292, 6.095, 19.749], [5.412, 9.603, 21.884], [9.765, 7.537, 18.74], [9.043, 2.273, 18.476], [6.69, 4.252, 20.219], [0.169, 6.102, 21.893], [1.205, 2.877, 18.016], [0.204, 0.852, 23.846], [7.936, 9.604, 22.09], [2.226, 0.814, 17.821], [2.731, 3.898, 14.37], [0.95, 10.471, 12.244], [7.258, 6.016, 18.307], [1.132, 7.546, 16.814], [5.389, 8.551, 15.054], [3.41, 9.002, 13.908], [4.742, 5.737, 14.502], [9.507, 0.021, 14.152], [3.05, 8.005, 15.965], [9.746, 8.862, 16.223], [3.893, 0.678, 14.654], [3.491, 2.069, 13.594], [1.053, 0.845, 19.972], [7.891, 8.232, 13.811], [9.482, 9.178, 12.028], [3.697, 4.516, 16.705], [5.581, 1.464, 16.236], [8.918, 5.108, 14.764], [0.94, 3.621, 13.848], [4.932, 3.047, 14.847]]}, "structure_after_r2SCAN": {"cell_angstrom": [10.5, 10.5, 29.0], "elements": "Si O Si O O Si Si O Si O O O O Si O Si O O O O Si O Si O O Si Si Si O O O O Si O O Si O O O Si O O O Si O Si O O O O O O O Si Si O O O O O O O Si Si Si O Si O O Si O O Hf Hf Hf Hf Hf O O O Hf Hf O Hf Hf O O O O O O Hf O O O O O O Hf Hf O Hf O O O O O O Hf O O O Hf O Hf O Hf Hf O O O O O Hf O Hf O O O O O Hf Hf O Hf Hf O O O O O O O O Sm O Sm O Sm O Sm O O O O O Ti O O O O Sm Sm Ti O", "tags": "111100101001000000000101111000010101001010100010101100110001111111110011222122222111221121121212111112121112121222121121221212121221122121112122111111111111111111111", "positions_angstrom": [[7.854, 5.114, 8.674], [1.25, 8.977, 14.996], [8.517, 9.269, 13.221], [3.176, 0.212, 11.997], [0.617, 8.298, 5.585], [5.634, 7.336, 8.265], [10.386, 9.665, 15.463], [6.863, 6.361, 8.715], [8.748, 8.105, 10.624], [8.092, 10.269, 7.661], [0.619, 5.64, 5.72], [4.976, 7.88, 9.636], [3.835, 1.949, 5.094], [0.667, 4.243, 6.55], [4.625, 6.351, 7.439], [8.202, 0.136, 6.066], [4.425, 3.103, 7.336], [7.179, 9.641, 5.254], [0.771, 4.534, 8.149], [8.822, 2.155, 8.295], [4.677, 1.736, 8.174], [7.726, 4.393, 10.154], [8.435, 2.931, 6.928], [1.724, 8.728, 9.977], [5.778, 5.814, 11.071], [4.08, 4.186, 15.168], [4.229, 1.08, 11.094], [1.352, 7.004, 6.18], [7.817, 1.752, 5.943], [5.42, 7.312, 5.093], [9.778, 3.491, 6.228], [9.694, 8.435, 9.362], [3.579, 0.453, 5.737], [7.393, -0.179, 12.693], [2.006, 3.444, 6.118], [4.754, 7.054, 11.03], [9.753, 10.49, 5.586], [1.272, 7.04, 7.814], [3.23, 6.542, 10.88], [5.799, 8.831, 5.659], [5.46, 0.073, 10.9], [2.869, 7.014, 5.632], [0.294, 0.501, 16.292], [7.788, 0.97, 8.709], [6.238, 1.427, 8.498], [0.658, 9.84, 6.082], [7.334, 5.227, 12.955], [2.009, 0.063, 5.528], [9.28, 5.863, 8.472], [0.725, 9.852, 7.691], [7.957, 0.724, 10.284], [4.954, 7.779, 12.48], [3.978, 0.544, 7.315], [3.627, 3.347, 5.94], [1.848, 7.374, 10.926], [0.244, 0.297, 10.11], [5.976, 8.555, 7.252], [4.214, 4.76, 5.341], [7.401, 4.099, 7.451], [1.733, 8.046, 12.394], [8.462, 6.609, 11.075], [3.908, 1.712, 9.633], [7.338, 5.453, 11.35], [0.382, 5.988, 8.742], [6.982, 10.253, 11.123], [1.533, 1.838, 13.063], [0.468, 9.495, 9.221], [4.529, 2.263, 12.178], [4.566, 9.791, 5.176], [4.319, 6.324, 5.836], [7.283, 8.782, 10.518], [0.76, 6.315, 10.286], [6.746, 4.014, 22.456], [9.333, 2.261, 23.555], [4.083, 9.263, 23.548], [2.697, 3.904, 18.465], [9.335, 9.26, 23.552], [8.186, 0.514, 23.98], [5.337, 5.762, 21.972], [2.615, 5.763, 22.167], [1.499, 4.014, 22.459], [5.652, 5.854, 19.739], [6.209, 2.43, 18.106], [0.094, 2.384, 19.768], [9.332, 5.759, 23.554], [5.377, 4.016, 23.931], [1.239, 7.466, 20.423], [9.441, 4.204, 19.662], [0.126, 7.516, 23.921], [1.348, 9.069, 18.169], [0.026, 4.7, 13.134], [1.499, 7.514, 22.451], [1.541, 5.558, 18.288], [8.185, 4.014, 23.983], [6.848, 8.582, 17.742], [0.126, 4.009, 23.929], [8.21, 3.619, 16.591], [4.409, 10.07, 17.405], [7.792, 3.73, 18.538], [4.821, 8.182, 17.014], [4.577, 6.948, 18.566], [6.748, 7.509, 22.453], [3.538, 1.94, 18.878], [2.612, 2.266, 22.171], [6.323, 0.595, 20.259], [4.256, 4.295, 19.661], [6.703, 7.512, 20.387], [0.088, 2.256, 21.973], [5.214, 2.342, 19.837], [7.867, 5.76, 22.161], [9.804, 6.056, 16.249], [5.333, 2.272, 21.972], [6.749, 0.514, 22.453], [2.612, 9.264, 22.16], [0.201, 9.088, 19.778], [5.375, 0.515, 23.92], [9.276, 1.871, 16.545], [7.0, 9.32, 19.604], [8.186, 7.506, 23.98], [1.424, 3.932, 20.314], [7.862, 2.265, 22.166], [2.936, 7.517, 23.978], [8.851, 9.688, 19.526], [4.083, 2.265, 23.557], [10.24, 2.973, 15.091], [1.497, 0.513, 22.453], [7.811, 0.842, 15.917], [2.936, 0.512, 23.979], [7.183, 6.309, 15.718], [0.085, 9.265, 21.967], [5.377, 7.514, 23.924], [8.338, 7.124, 17.161], [6.191, 6.855, 14.072], [2.935, 4.017, 23.988], [4.084, 5.764, 23.557], [0.267, 5.761, 19.814], [5.335, 9.259, 21.964], [9.733, 7.179, 18.797], [9.016, 1.943, 18.568], [6.64, 3.905, 20.3], [0.092, 5.759, 21.974], [1.129, 2.547, 18.045], [0.126, 0.509, 23.927], [7.859, 9.261, 22.171], [2.265, 0.476, 17.668], [2.73, 3.726, 14.294], [0.936, 10.307, 12.076], [7.208, 5.678, 18.384], [1.146, 7.27, 16.806], [5.446, 8.434, 15.073], [3.355, 8.746, 14.024], [4.727, 5.516, 14.575], [9.63, -0.384, 14.061], [3.203, 7.61, 16.038], [9.519, 8.662, 16.367], [3.654, 0.49, 14.742], [3.436, 1.874, 13.602], [1.002, 0.517, 20.101], [7.926, 7.927, 13.766], [9.453, 8.897, 11.895], [3.596, 4.199, 16.708], [5.696, 1.153, 16.233], [8.815, 4.843, 14.723], [0.926, 3.42, 13.82], [4.896, 2.798, 14.862]]}, "notes_on_the_results": {"known_limit": "Where our DFT code holds a lanthanide's 4f shell in the core, it uses pslibrary's PAW files with an added f projector. That projector was set by agreement with VASP, so a repeat in VASP isn't wholly independent. "}, "run_times": ["melt and quench of 2 cells with the learned potential PET-MAD, 64 runs (165 atoms): 2,816 to 5,030 s each on 4 vCPUs (AMD EPYC, Intel Xeon).", "r²SCAN relaxation in our DFT code, 128 runs (165 atoms): 167 to 1,316 s each on 16 vCPUs (AMD EPYC, Intel Xeon).", "HSE06 single point in our DFT code, 4 runs (165 atoms): 504 to 948 s each on 16 vCPUs (AMD EPYC, Intel Xeon)."]}